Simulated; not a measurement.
{"formula": "Ca2ZnN2", "space_group": "I4/mmm", "property": "point defect", "of": {"defect": "Ca on Zn's site"}, "method": {"name": "HSE06 supercell at one k-point, with the atoms held where r²SCAN left them after a search in PBEsol, and corrected for its size", "program": "VASP 6.6.1, with our DFT code for the band gap and the permittivities, and pydefect 0.10.1 for the correction", "known_error": "This sort of defect wasn't checked systematically, but donors' levels deeper than 0.1 eV were 0.3 eV from measured ones on average, and anion vacancies' 0.5 eV."}, "notes": ["Charges from +2 to −2 were calculated, in a supercell of 60 atoms whose images lie 10.1 Å apart. There, at one mean-value k-point, away from Γ, VASP relaxed twelve defect structures with PBEsol, and then, with r²SCAN, the best at each charge that the defect held. A relaxation stops, often at its first step in the second functional, once it is predicted to gain under 4 meV more in the first or 8 meV in the second, and that gain is counted. One that runs out of steps may have up to 50 meV left. The size correction (after Kumagai and Oba) uses a static permittivity of 14.0 to 14.1 by axis.", "An electron that might trap itself beside it wasn't sought. Only the nearest neighbours are listed, so longer bonds may be left out."], "caution": "Some of these results are doubtful; see the notes after them.", "structure": {"cell": {"a": 3.571, "c": 12.503}, "sites": [["Ca", "4e", 0, 0, 0.3369], ["Zn", "2a", 0, 0, 0], ["N", "4e", 0, 0, 0.1456]], "relaxed_in": "r²SCAN", "starting_structure": "a measured one from the Crystallography Open Database"}, "values": {"host_band_gap_eV": 1.65, "stable_charges": [1, 0], "transition_levels": [{"charges": "+1/0", "above_valence_band_eV": 0.11, "below_conduction_band_eV": 1.53}]}, "ground_state": {"method": "r²SCAN", "program": "our DFT code", "energy_above_hull_meV_per_atom": 0, "magnetic_order": "none"}, "notes_on_the_results": {"notes": ["VASP then ran HSE06 on five of the defect's structures and on the perfect cell, with the atoms held. Those are the states that were stable in r²SCAN or might become so, and the hybrid hasn't tested any other charge. The valence-band top is the perfect cell's highest level, moved by r²SCAN's step from its k-point to the true top, and the gap of 1.6 eV is HSE06's by our DFT code.", "As the Fermi level rises through the gap, the defect's charge goes from +1 to 0. (+1/0) lies 0.11 eV above the valence-band top and 1.53 eV below the conduction-band bottom. No negative state was found to be stable in the gap (though the crossing (0/−1) lies only 0.06 eV inside the conduction band).", "Counting from the valence-band top, the study from r²SCAN's energies, in the same gap, has (+1/0) at 0.34 eV.", "At a charge of 0, it has 2 N at 2.17 Å, where Zn had 2 N at 1.82 Å, and lies 0.8 Å off the site. At a charge of +1, with one unpaired electron and 72% of the atoms' spin on two N, it has 2 N at 2.12 Å, where Zn had 2 N at 1.82 Å, and lies 0.7 Å off the site.", "The level (+1/0) lies so near the valence-band top that the charge +1 may not be stable.", "The remaining notes are on the crystal's structure and ground state.", "At its size, the gap in r²SCAN is typically 20 to 40% too narrow, by our tests, and can be under half the real one."]}, "run_times": {"this_property": ["Our DFT code, r²SCAN single point (5 atoms, 147 k-points): 5 s on 4 vCPUs (AMD EPYC).", "Our DFT code, HSE06 single point with band energies (5 atoms, 243 k-points, bands at 4 k-points): 34 s on 16 vCPUs (AMD EPYC).", "Our DFT code, r²SCAN single point with band energies (5 atoms, 243 k-points, bands at 4 k-points): 5 s on 4 vCPUs (AMD EPYC).", "Our DFT code, r²SCAN DFPT Γ-point phonons, permittivity and Born charges with their ground state (5 atoms, 288 k-points, further k-points of its own for the field's response): 30 s on 4 vCPUs (Intel Xeon 6975P-C).", "pydefect, finite-size charge corrections, 19 runs: 2 to 3 s each on 4 vCPUs, summing to 43 s.", "Its runs, timed or not, include those on the perfect crystal, and the semilocal search for the defect's structures."]}}